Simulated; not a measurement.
{"formula": "RbLiS", "space_group": "P4/nmm", "property": "band gap under pressure", "method": {"name": "r²SCAN, from cells of slightly less and more volume with the shape and atoms relaxed, at 0 K", "program": "dft", "known_error": "In our tests of r²SCAN on nine mostly stiff crystals without moments, the gap's dE/d ln V was on average 1.0 eV from the measured one and its dE/dP 7 meV per GPa, though a soft crystal's error per GPa can be many times that."}, "notes": ["The remaining notes are on the crystal's structure and ground state.", "The gap in r²SCAN is typically 20 to 30% too narrow, by our tests."], "caution": "The crystal's structure or ground state is in some doubt; see the notes after the results.", "values": {"gap_slope_with_pressure_meV_per_GPa": 178, "gap_slope_with_log_volume_eV": -4.81, "least_direct_gap_slope_with_log_volume_eV": -5.15, "hydrostatic_bulk_modulus_GPa": 27.1}, "structure": {"origin_choice": 2, "cell": {"a": 4.41, "c": 7.266}, "sites": [["Rb", "2c", 0.25, 0.25, 0.3407], ["Li", "2a", 0.75, 0.25, 0], ["S", "2c", 0.25, 0.25, 0.8247]], "relaxed_in": "r²SCAN", "starting_structure": "a measured one from the Crystallography Open Database"}, "ground_state": {"method": "r²SCAN", "program": "dft", "energy_above_hull_meV_per_atom": 0, "band_gap_eV": 3.42, "magnetic_order": "none"}, "notes_on_the_results": {"notes": ["With 2% less and more volume (steps of 0.02 in ln V), and the shape and atoms relaxed, the pressure changes by +0.57 and −0.51 GPa, which is a bulk modulus of 27.1 GPa. Each 1% of volume changes a by 0.29% and c by 0.41%.", "The r²SCAN gap changes by +98 meV when squeezed and by −95 meV when stretched, so dE/d ln V is −4.81 eV and dE/dP is 177.7 meV per GPa.", "The least direct gap changes by +105 meV when squeezed and by −101 meV when stretched, so its dE/d ln V is −5.15 eV and its dE/dP is 190.1 meV per GPa.", "The remaining notes are on the crystal's structure and ground state.", "Learned potentials relaxed some other structures of this formula and put them higher, and DFT didn't calculate them, so one may still be lower."]}, "run_times": {"this_property": ["r²SCAN relaxation in a fixed cell, 7 runs (6 atoms, 294 k-points): from 7 s (1 step) to 13 s (4 steps) on 4 vCPUs (AMD EPYC), summing to 71 s.", "r²SCAN single point with band energies, 3 runs (6 atoms, 64 k-points, bands at 25 k-points): 6 s each on 4 vCPUs (AMD EPYC), summing to 18 s.", "Together these used 5.9 vCPU-minutes."]}}